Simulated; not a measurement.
{"formula": "CmBr4", "space_group": "P-1", "property": "refractive index and optical absorption", "method": {"name": "r²SCAN+rVV10 by independent particles, moved to HSE06's gap, without excitons, local fields, phonons or spin–orbit coupling", "program": "dft", "known_error": "We have no test on magnets, and in our tests on 54 other crystals with direct gaps over 1.2 eV, it missed the refractive index measured below the gap by 3% on average."}, "notes": ["In a magnet one shift for all transitions is crude, and those within an ion's own shell, which colour many such crystals, are missing. Local fields would lower the index and the absorption most for light polarised perpendicular to its layers. In our tests on four layered semiconductors, that index less the one within the layers was 0.2 to 0.6 too high, so a large birefringence may be half the real one, and a small one many times too small or of the wrong sign. If p, d or f levels of Cm form a band edge, spin–orbit coupling mixes them, which can brighten a weak or forbidden transition, though not one that parity forbids, and can shrink the spread between polarisations. r²SCAN+rVV10 misplaces the f levels of Cm, so the transitions from or to them are unreliable.", "Spin–orbit coupling, which is left out, narrows the band gap by an estimated 0.09 eV, and may move the onsets by as much.", "The onsets share the error of HSE06's gap. We have no test on such magnets, and in our tests on four magnetic dioxides of actinides HSE06 missed the measured gap by 0.3 eV on average.", "Coordinates of k are in the reciprocal axes of the conventional cell.", "The remaining notes are on the crystal's structure and ground state.", "Nearly all the compounds of Cm from which the hull is built are copies of like elements' compounds, so a missing competing phase is likelier than usual.", "A partly filled 5f shell has several states in r²SCAN, and a calculation can end in one that is up to 0.1 eV per atom above the lowest, with another gap and another ranking of the magnetic orders.", "The ground state's moments on curium are the spins alone, without the orbital moments that spin–orbit coupling brings. The real moments on curium, and their order, may be quite different, or they may vanish.", "r²SCAN puts the filled 5f levels of curium too high and the empty ones too low, so the real gap may be much wider than r²SCAN's, as it was by 1.5 to 2 eV in our tests of three dioxides.", "r²SCAN+rVV10 can choose the wrong magnetic order, or give one to a crystal that really has none."], "structure": {"cell": {"a": 7.196, "b": 7.428, "c": 7.59, "alpha": 67.28, "beta": 63.6, "gamma": 69.05}, "sites": [["Cm", "2i", 0.1616, 0.006, 0.1853], ["Br", "2i", 0.0749, 0.6966, 0.5782], ["Br", "2i", 0.1436, 0.7404, 0.0109], ["Br", "2i", 0.3362, 0.1062, 0.4724], ["Br", "2i", 0.4209, 0.2613, 0.8595]], "relaxed_in": "r²SCAN+rVV10", "starting_structure": "a guess, made by putting other elements into another crystal's structure, with its cell estimated from like compounds, by learned potentials and a fit to DFT's volumes"}, "values": {"refractive_index_at_long_wavelengths": 2.14, "electronic_permittivity": 4.66, "refractive_index_at_589_nm": 2.28, "refractive_index_at_589_nm_by_polarisation": {"at 18° from b": 1.98, "at 25° from c": 1.99, "at 29° from a": 2.88}, "birefringence_at_long_wavelengths": 0.626, "birefringence_at_589_nm": 0.905, "abbe_number": 8.6, "onset_of_direct_absorption_at_1_per_μm_eV": 3.18, "onset_above_band_gap_eV": 0.03, "onset_of_direct_absorption_at_10_per_μm_eV": 3.29, "direct_absorption_at_589_nm_per_μm": 0, "efficiency_of_an_ideal_solar_cell_0.5_μm_thick_by_direct_absorption_percent": 2.9}, "ground_state": {"method": "r²SCAN+rVV10", "program": "dft", "energy_above_hull_meV_per_atom": 26, "magnetic_order": "antiferromagnetic"}, "notes_on_the_results": {"notes": ["Every transition is moved up by 0.78 eV, which makes the least direct gap 3.18 eV, as in HSE06. The band gap in HSE06 is 3.16 eV, and without phonons nothing is absorbed between the two.", "The transition across r²SCAN+rVV10's least direct gap, at a point near k = (0, 0.42, 0.1), is weak: its Kane energy 2|p|²/m is 0.14 eV, as a mean over polarisations. The first transition at that point whose mean Kane energy is 1 eV or more lies 0.13 eV higher.", "Some polarisation reaches 1 per μm at 3.18 eV, and at 3.44 eV all of them do, a spread of 0.26 eV. The first polarisation lies at 32° from a and the last at 51° from b, 89° apart.", "Up to 10 eV, the mean ε₂, smoothed by 0.1 eV, has peaks of 10 at 3.4 eV, 2.2 at 4.6 eV and 5.4 at 7.9 eV.", "The mean indices, the absorption, its onsets and the efficiency are from n and k averaged over the three principal polarisations, whose permittivities are the eigenvalues of the complex tensor. The electronic permittivity is the mean of those eigenvalues in the static limit, and so needn't be the mean index squared.", "Sunlight (AM1.5G) offers 1.2 mA/cm² above the band gap of 3.16 eV, of which a film 500 nm thick on a mirror, with no reflection at its front, absorbs 1.1. With only the radiative loss of a perfect absorber with that gap, a film's efficiency would be 2.9%."]}, "run_times": {"this_property": ["HSE06 single point with band energies (10 atoms, 3×3×3 k-mesh, bands at 10 k-points, spin-polarised): 11 min on 16 vCPUs (Intel Xeon).", "PBEsol+U single point (10 atoms, 8 k-points, spin-polarised): 13 s on 4 vCPUs (Intel Xeon).", "HSE06 single point (10 atoms, 3×3×3 k-mesh, spin-polarised): 4.4 min on 16 vCPUs (Intel Xeon).", "r²SCAN+rVV10 single point with independent-particle optics, 2 runs (10 atoms, 144 k-points, spin-polarised): 51 s (1 k-point for the optics, 44 empty bands) and 36 min (81 empty bands, k·p interpolation between the k-points) on 16 vCPUs.", "Together these used 14 vCPU-hours."]}}